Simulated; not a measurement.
{"formula": "MnNi3Ge2", "space_group": "P6_3/mmc", "property": "magnetocrystalline anisotropy and orbital moments", "method": {"name": "r²SCAN with spin–orbit coupling, in the projected form, by second variation, summed by tetrahedra", "program": "dft", "known_error": "On 20 ferromagnetic metals in our tests, given their measured structures and orders, it had the measured easy direction for 16 and the anisotropy constant within a factor of two for 10, but another order can reverse its sign. r²SCAN has no unique form for spins that can tilt. On 60 random magnets with small cells, in the DFT code but with smearing, older PAW data and coarser k-meshes, the spin–orbit part in its multicollinear form, which we trust less, differed from the projected form's by a median of 21%, and had the other sign for 6. In the projected form, second variation came within 10% of self-consistent runs for 56 of the 58 of those that had both."}, "notes": ["The anisotropy is for 0 K, and includes the dipolar energy. We haven't tested the orbital moments against measurements.", "An element's sites are numbered as they come in the structure.", "The remaining notes are on the crystal's structure and ground state.", "r²SCAN can give a metal moments that are too large, or that the real one lacks, and can choose the wrong order."], "values": {"anisotropy_constant_MJ_per_m3": -0.45, "anisotropy_energy_meV_per_magnetic_atom": -0.21, "easy_plane_at_right_angles_to": "c", "direction_is_clear_of_the_k_point_error": true, "orbital_moments_μB": {"spins along c": {"Mn": 0.018, "Ni2": 0.008}, "spins along a": {"Mn": 0.014, "Ni2": 0.019}}}, "structure": {"cell": {"a": 4.012, "c": 10.658}, "sites": [["Mn", "2b", 0, 0, 0.25], ["Ni", "2a", 0, 0, 0], ["Ni", "4f", "1/3", "2/3", 0.1268], ["Ge", "4f", "1/3", "2/3", 0.6048]], "relaxed_in": "r²SCAN", "starting_structure": "a calculated one from the Alexandria database"}, "ground_state": {"method": "r²SCAN", "program": "dft", "energy_above_hull_meV_per_atom": 29, "magnetic_order": "antiferromagnetic"}, "notes_on_the_results": {"notes": ["In the calculated order, spins are parallel out to 4.01 Å, and opposed in all of the Mn–Mn pairs at 5.33 Å and in all at 6.67 Å. The real crystal's pattern can be another.", "Spin–orbit coupling is added to the collinear state by second variation. In r²SCAN the spin moments within atomic spheres are Mn ±3.86, Ni2 ±0.22 μB.", "The spins lie in the plane at right angles to c. Along c they cost 0.208 meV per magnetic atom more, so K = −0.45 MJ/m³, to within about 0.05 from the k-points and how they are summed.", "In meV per magnetic atom, the energy along a less that along c is made of −0.090 from spin–orbit coupling in second variation with smearing, −0.002 from removing the smearing and −0.115 from the dipolar fields between the atoms (without a sample's shape). Half the change in each element's spin–orbit energy is Mn −0.006, Ni −0.057, Ge −0.028. That splits what two elements cause together equally between them, and would add up to the first part if second order were exact.", "Orbital moments are means over a site's atoms, projected on orthogonalised (Löwdin) atomic orbitals, in second variation, and positive where parallel to the atom's spin.", "The dipolar part is summed over the spin density of the run without spin–orbit coupling. It leaves out each atom's field on itself, taking an atom to be all the points that lie nearest to it. With touching spheres as the atoms, it would be −0.117 meV per magnetic atom, in place of −0.115.", "In its projected form, r²SCAN sees the spin density only along the direction that is being tested, so a tilt of the spins away from that direction has no exchange field.", "The finest k-mesh has 8,748 points. The directions' energies are summed on it by tetrahedra, which have no smearing but converge more slowly with the k-mesh. The density, the spin and orbital moments and the elements' shares have a Gaussian smearing of 0.1 eV. The PAW data and the cutoff, of 528 eV, are the defaults of the DFT code."]}, "run_times": {"this_property": ["r²SCAN single point (12 atoms, 324 k-points, spin-polarised): 22 s on 8 vCPUs (Intel Xeon).", "NumPy and SciPy, dipolar sum over the spin density: 5 s on 8 vCPUs (Intel Xeon).", "r²SCAN single point with force-theorem magnetic anisotropy, continued from the converged state, 2 runs (12 atoms, 324 k-points, spin-polarised): 3.1 min (2,592-point k-mesh for the non-self-consistent bands) and 6.8 min (8,748-point k-mesh for the non-self-consistent bands) on 8 vCPUs (Intel Xeon).", "Together these used 83 vCPU-minutes."]}}